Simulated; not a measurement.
{"material": "perovskite CaTiO₃ with 1 Ti vacancy and 2 O vacancies in 8 formula units, in the lowest arrangement found, stress-free", "wanted": "its permittivity, soft modes and gap, as a capacitor's dielectric", "series": ["perovskite ATiO₃ with 1 Ti vacancy and 2 O vacancies in 8 formula units, in the lowest arrangement found, stress-free: A changes"], "method": "Plane-wave PAW DFT in VASP 6.6.1 (a patched build, r10), at 0 K and without spin, in a neutral periodic cell, Ca₈Ti₇O₂₂. It has a cutoff of 600 eV, mostly the GW potentials, a correction for Pulay stress, and 8 k-points, moved a quarter of a step off Γ. The learned potential PET-MAD relaxed all 21 distinct arrangements of the added and missing atoms. It then searched for distortions from 195 shaken starts, and PBEsol relaxed its lowest 6 minima and went on from the lowest. The arrangements had two searches, of which the second and longer favoured symmetric ones, and replaced the first only if PBEsol put it 3 meV per formula unit lower. Each functional relaxed the atoms and the lattice itself, and went on downhill wherever a vibration at Γ was unstable, alone or with a strain, whose stiffness was taken from the learned potential. So only distortions with this cell's period were tried. PBEsol then relaxed the cell again from forms in which some or all of its oppositely polarised chains of octahedra were made parallel. None ended in another form of this phase that was clearly lower. Force constants are by central differences: along all 108 directions in PBEsol, and along the soft and polar ones (19 in r²SCAN+rVV10 and 20 in the LDA) in the others, with PBEsol's between the rest. Optical permittivities and Born charges are by perturbation theory, which VASP doesn't have for meta-GGAs. So each permittivity that is labelled r²SCAN+rVV10 has that functional's structure and forces, but PBEsol's optical part and Born charges on that structure. For fields of 1 MV/cm, the atoms are relaxed at fixed strain under the field's forces on their zero-field Born charges, with the symmetry that the field leaves. Gaps are on a finer mesh through Γ. A hybrid's is for the r²SCAN+rVV10 structure, as PBEsol's gap there plus the hybrid's change from it on a coarse mesh. The dielectric-dependent hybrid is PBE0 with its share of exact exchange set to 1 over PBEsol's mean optical permittivity there.", "definitions": "Permittivities are relative and at fixed strain, for one domain with classical ions at 0 K, and have no part from moving walls, hopping defects or carriers. a, b and c are the conventional axes of the ideal perovskite structure, as this cell deforms them. Where it shears them, values along a, b and c are along the three perpendicular directions that lie nearest to them. A mean is a third of the trace. A numerical range is for every force constant being 0.1 eV/Å² stiffer or softer, and a permittivity is given as over a value where a direction that carries a dipole is too flat to resolve. The permittivity between two fields is the change in electric displacement over the change in field, each applied to the relaxed cell. An axis's soft mode is the lowest transverse vibration that gives at least a tenth of the ions' permittivity along it, or else the one that gives most. Where several give about a tenth, a slight change in the forces can change which that is. A negative frequency is an imaginary one. A polar distortion is one that allows a polarisation which the ions on their ideal sites wouldn't, and may be only a dopant's off-centring. Shifts are from the nearest ideal sites, less the anions' mean shift. Their polarisation has no part from the electrons, and includes that of the atoms that move around a dopant or vacancy, which isn't ferroelectricity. Space groups hold within 0.012 Å, and coordinations are Hoppe's effective ones. A cell's framework is the bonds of the cations on Ti's sites, up to 1.3 times each one's mean length. The cell counts as its phase while it keeps most of the ideal framework's bonds, gains few others, and keeps roughly its shape, so it may be tilted, distorted, or rebuilt around a dopant.", "known_errors": ["Against measurements, where the first method is judged by marks that were set beforehand. In these checks alone, a cell with any polar distortion counts as having a 1/ε of 0, since none of the measured crystals is ferroelectric.", "1/ε of titanates and KTaO₃ at room temperature, in r²SCAN+rVV10, PBEsol and the LDA: 5 values are off by a mean 46%, 61% and 32%, or with signs −43%, −61% and −12% (mark 20%). That misses. Scored again afterwards, with each polar cell's own permittivity: 5 values are off by a mean 36%, 42% and 32%, or with signs −33%, −41% and −12%.", "1/ε of rutile, titanates and BaZrO₃ under 50 K, in r²SCAN+rVV10, PBEsol and the LDA: 6 values are off by a mean 32%, 49% and 31%, or with signs −27%, −49% and −2.7% (mark 20%). That misses.", "1/ε between undoped oxides or their axes, in r²SCAN+rVV10, PBEsol and the LDA: 20 changes are off by 23%, 24% and 26% of their mean size (mark 50%); the sign is right in 20, 20 and 20 of 20 (mark 80%). That passes. Scored again afterwards, with each polar cell's own permittivity: 20 changes are off by 24%, 26% and 26% of their mean size; the sign is right in 20, 19 and 20 of 20.", "1/ε with doping or alloying, in rutile, perovskites and MgO, where Al in rutile has only a sign, in r²SCAN+rVV10, PBEsol and the LDA: 7 changes are off by 132%, 122% and 136% of their mean size (mark 50%); the sign is right in 8, 5 and 7 of 10 (mark 80%). That misses. Scored again afterwards, with each polar cell's own permittivity: 7 changes are off by 62%, 72% and 63% of their mean size; the sign is right in 8, 6 and 7 of 10.", "Whether a crystal, alloy or strained film is ferroelectric when cold, in r²SCAN+rVV10, PBEsol and the LDA: it's right in 17, 15 and 17 of 19 (mark 80%). That passes.", "SrTiO₃'s permittivity between ±1 MV/cm at room temperature, from a fit that is probably extrapolated, and which of two directions in rutile a field lowers more, in r²SCAN+rVV10, PBEsol and the LDA: 1 value is off by 39%, 54% and 17%, or with signs 39%, 54% and 17% (mark 30%); the sign is right in 1, 1 and 1 of 1 (mark 100%). That misses.", "Undoped oxides' soft modes at room temperature, in r²SCAN+rVV10, PBEsol and the LDA: 11 values are off by a mean 17%, 27% and 15%, or with signs −14%, −27% and −9% (mark 15%). That misses.", "Undoped oxides' lattice constants at room temperature, in r²SCAN+rVV10, PBEsol and the LDA: 12 values are off by a mean 0.2%, 0.3% and 1.2%, or with signs −0.2%, −0.3% and −1.2% (mark 0.5%). That passes.", "Undoped oxides' optical permittivity, which for the first method is PBEsol's on its structure, in r²SCAN+rVV10, PBEsol and the LDA: 7 values are off by a mean 15%, 16% and 15%, or with signs 15%, 16% and 15% (mark 10%). That misses.", "Undoped oxides' gaps, mostly optical ones, in HSE06, the dielectric-dependent hybrid, r²SCAN+rVV10, PBEsol and the LDA: 18 values are off by a mean 8%, 6%, 29%, 42% and 40%, or with signs −2.6%, 3.0%, −29%, −42% and −40% (mark 10%); 11 changes are off by 38%, 20%, 38%, 48% and 43% of their mean size (mark 50%); the sign is right in 10, 11, 10, 9 and 10 of 11 (mark 80%). That passes.", "Undoped CaTiO₃'s permittivity in r²SCAN+rVV10 is about 290 to 590 along its axes, against a measured 170 at room temperature (quoted by Železný and others).", "A ferroelectric cell's permittivity is that of one frozen domain. So a dopant or strain that makes it more polar can lower it here, and yet raise it at room temperature, by bringing the Curie point nearer. No such permittivity has a check against measurements.", "A finer k-mesh moved a soft mode's force constant by up to 0.1 eV/Å² in rutile, anatase and SrTiO₃, which is about 3% of a permittivity of 100, and 30% of one of 1,000. Equivalent axes can differ by as much. Four cases were repeated whole on finer meshes, which moved their gaps by under 1%.", "In the first 63 repeats in Quantum ESPRESSO, with other potentials, PBEsol's 1/ε differed by a median 3%. Soft crystals differed more: KTaO₃'s permittivity was about 330 here and 2,500 there, and BaO's 109 and 75.", "A doped cell is one arrangement, and not an average over them. So the arrangement, and the cell's shape, can decide the sign of a change, and of a trend with the share.", "The learned potential slightly favours polar forms. Of the first 135 cells that were searched again from another seed, two ended lower, by 1 and 4 meV per formula unit. "], "doubts": ["Some of these results are doubtful; see the notes after them."], "static_permittivity_along_a_b_c": {"r²SCAN+rVV10": [69.9, 99.8, 63.8], "PBEsol": [84.0, 86.3, 72.7], "LDA": [58.0, 58.9, 58.3]}, "mean_static_permittivity": {"r²SCAN+rVV10": 77.8, "PBEsol": 81.0, "LDA": 58.4}, "principal_static_permittivities": {"r²SCAN+rVV10": [62.4, 69.7, 101], "PBEsol": [69.5, 82.5, 91.0], "LDA": [53.3, 58.5, 63.3]}, "optical_permittivity_along_a_b_c": {"PBEsol on the r²SCAN+rVV10 structure": [5.38, 5.36, 5.32], "PBEsol": [5.38, 5.34, 5.31], "LDA": [5.44, 5.4, 5.38]}, "along b (the most polarisable axis in PBEsol)": {"static_permittivity's_numerical_range": {"r²SCAN+rVV10": [92.2, 110], "PBEsol": [80.9, 92.9], "LDA": [56.5, 61.6]}, "permittivity_between_fields_of_±1_MV_per_cm": {"r²SCAN+rVV10": 75.9, "PBEsol": 75.6, "LDA": 56.7}, "polarisation_gained_in_each_field_uC_per_cm2": {"r²SCAN+rVV10": [6.8, 6.45], "PBEsol": [7.19, 6.03], "LDA": [5.06, 4.8]}, "energy_stored_in_each_field_J_per_cm3": {"r²SCAN+rVV10": [2.99, 2.92], "PBEsol": [3.29, 2.8], "LDA": [2.49, 2.34]}}, "soft_mode_along_a_b_c_per_cm": {"r²SCAN+rVV10": [129, 75, 89], "PBEsol": [83, 103, 83], "LDA": [136, 124, 90]}, "its_share_of_the_ions'_permittivity": {"r²SCAN+rVV10": [0.21, 0.26, 0.15], "PBEsol": [0.16, 0.3, 0.13], "LDA": [0.22, 0.1, 0.16]}, "the_cell's_lowest_and_highest_optical_vibration_per_cm": {"PBEsol": [69, 854]}, "gap_eV": {"r²SCAN+rVV10": 2.54, "PBEsol": 2.18, "LDA": 2.15, "HSE06": 3.69, "dielectric-dependent hybrid": 3.87}, "dielectric-dependent_hybrid's_share_of_exact_exchange": 0.187, "space_group": {"r²SCAN+rVV10": "P1, with a polar distortion", "PBEsol": "P1, with a polar distortion", "LDA": "P1, with a polar distortion"}, "a_b_c_A": {"r²SCAN+rVV10": [3.796, 3.843, 3.789], "PBEsol": [3.797, 3.839, 3.784], "LDA": [3.756, 3.8, 3.741]}, "angles_deg": {"r²SCAN+rVV10": [89.8, 90.0, 90.1], "PBEsol": [89.8, 90.2, 90.2], "LDA": [89.8, 90.2, 90.2]}, "volume_per_formula_unit_A3": {"r²SCAN+rVV10": 55.28, "PBEsol": 55.16, "LDA": 53.39}, "mean_polar_shift_of_Ti_along_a_b_c_A": {"r²SCAN+rVV10": [0.041, 0.001, -0.063], "PBEsol": [0.038, -0.004, -0.064], "LDA": [0.039, -0.002, -0.054]}, "polarisation_of_the_ions'_shifts_by_formal_charges_uC_per_cm2": {"r²SCAN+rVV10": 12.4, "PBEsol": 12.2, "LDA": 11.7}, "mean_angle_at_the_anions_that_join_octahedra_deg": {"r²SCAN+rVV10": 154.3, "PBEsol": 153.9, "LDA": 153.3}, "what_explains_them_in_r²SCAN+rVV10": {"by_element": {"Ca": {"mean_bond_A": 2.451, "shortest_bond_A": 2.277, "coordination": 7.1, "largest_shift_A": 0.59, "mean_PBEsol_born_charge_along_a_b_c_e": [2.46, 2.33, 2.49]}, "Ti": {"mean_bond_A": 1.927, "shortest_bond_A": 1.715, "coordination": 5.5, "largest_shift_A": 0.29, "mean_PBEsol_born_charge_along_a_b_c_e": [5.9, 6.06, 5.76]}, "O": {"largest_shift_A": 0.65, "mean_PBEsol_born_charge_along_a_b_c_e": [-2.77, -2.78, -2.74]}}, "framework's_bonds": {"ideal": 40, "lost": 0, "new": 0}, "cations_on_the_sites_beside_each_anion_vacancy": ["Ti", "Ti"], "valence_edge": {"over_the_mean_potential_at_the_oxygen_cores_eV": 122.25, "elements'_shares": {"O": 0.91, "Ti": 0.07}}, "conduction_edge": {"over_the_mean_potential_at_the_oxygen_cores_eV": 124.79, "elements'_shares": {"Ti": 0.93, "O": 0.05}}}, "changes": {"from": "perovskite CaTiO₃, stress-free", "1000 over the mean static permittivity": {"r²SCAN+rVV10": 10.8, "PBEsol": 12.1, "LDA": 11.9, "methods_agree_on_the_sign": "yes", "note": "In PBEsol this change is only an estimate, since a direction in the cell that it's compared with is too flat to resolve. With a force constant of 0.02 eV/Å² there, 1000 over that cell's permittivity is 0.2, but it could be from 0 to 0.9."}, "the permittivity between fields of ±1 MV/cm along the most polarisable axis": {"r²SCAN+rVV10": -115.1, "PBEsol": -132.4, "LDA": -92.3, "methods_agree_on_the_sign": "yes"}, "the gap, in eV": {"r²SCAN+rVV10": -0.3, "PBEsol": -0.25, "LDA": -0.27, "HSE06": -0.28, "dielectric-dependent hybrid": 0.01, "methods_agree_on_the_sign": "too close to tell"}}, "r²SCAN+rVV10_structure": {"cell_A": [[7.592, -0.009, -0.001], [-0.009, 7.687, 0.014], [-0.001, 0.014, 7.578]], "fractional_positions": {"Ca": "0.0323 0.9894 0.9902; 0.0169 0.9955 0.4997; 0.9533 0.5002 0.0051; 0.9959 0.5230 0.4991; 0.5446 0.0148 0.9426; 0.5019 0.9804 0.4805; 0.4755 0.5085 0.0263; 0.5338 0.4963 0.5324", "Ti": "0.2387 0.2500 0.2520; 0.2811 0.2446 0.7354; 0.2508 0.7498 0.2482; 0.2555 0.7455 0.7542; 0.7312 0.2520 0.2239; 0.7448 0.7542 0.2492; 0.7636 0.7525 0.7489", "O": "0.9802 0.2068 0.2247; 0.2614 0.0024 0.2923; 0.1667 0.2763 0.5157; 0.2693 0.2244 0.9990; 0.2161 0.0036 0.7335; 0.3108 0.7887 0.0082; 0.9946 0.7765 0.2081; 0.2051 0.5001 0.2150; 0.2076 0.7353 0.5063; 0.0217 0.7197 0.8145; 0.2987 0.4967 0.7708; 0.6949 0.2936 0.0044; 0.4851 0.2833 0.3072; 0.6893 0.0011 0.2299; 0.4994 0.2094 0.6806; 0.8132 0.9885 0.7840; 0.7081 0.7099 0.0061; 0.4948 0.7063 0.3034; 0.7765 0.4903 0.2934; 0.7953 0.7880 0.4951; 0.5117 0.7815 0.7123; 0.7801 0.5109 0.7077"}}, "notes_on_the_results": {"doubts": ["In r²SCAN+rVV10, PBEsol and the LDA the cell is polar, so its permittivity may be a frozen ferroelectric's, and far from that at room temperature."]}, "run_times": ["a search with the learned potential PET-MAD, 3 runs (16 to 37 atoms): 34 to 212 s each on 16 vCPUs (AMD EPYC, Intel Xeon).", "a search with the learned potential PET-MAD (37 atoms): 474 s on 32 vCPUs (AMD EPYC).", "PBEsol relaxation in VASP, 9 runs (37 atoms): 222 to 963 s each on 32 vCPUs (AMD EPYC, Intel Xeon).", "PBEsol forces on displaced atoms in VASP, 11 runs (37 atoms): 1,063 to 2,296 s each on 32 vCPUs (AMD EPYC, Intel Xeon).", "r²SCAN+rVV10 relaxation in VASP (37 atoms): 887 s on 32 vCPUs (Intel Xeon).", "PBEsol permittivity and Born charges by perturbation theory in VASP, 2 runs (37 atoms): 838 to 1,130 s each on 32 vCPUs (AMD EPYC).", "r²SCAN+rVV10 forces on displaced atoms in VASP, 6 runs (37 atoms): 704 to 1,557 s each on 32 vCPUs (AMD EPYC, Intel Xeon).", "r²SCAN+rVV10 relaxation under constant forces in VASP, 4 runs (37 atoms): 788 to 1,299 s each on 32 vCPUs (AMD EPYC).", "PBEsol relaxation under constant forces in VASP, 2 runs (37 atoms): 394 to 429 s each on 32 vCPUs (AMD EPYC).", "LDA relaxation in VASP (37 atoms): 500 s on 32 vCPUs (AMD EPYC).", "LDA forces on displaced atoms in VASP, 3 runs (37 atoms): 466 to 1,512 s each on 32 vCPUs (AMD EPYC).", "LDA permittivity and Born charges by perturbation theory in VASP (37 atoms): 1,325 s on 32 vCPUs (AMD EPYC).", "LDA relaxation under constant forces in VASP, 2 runs (37 atoms): 288 to 327 s each on 32 vCPUs (AMD EPYC).", "r²SCAN+rVV10 levels on a fine mesh in VASP (37 atoms): 652 s on 32 vCPUs (AMD EPYC).", "PBEsol levels on a fine mesh in VASP, 2 runs (37 atoms): 300 to 535 s each on 32 vCPUs (AMD EPYC, Intel Xeon).", "LDA levels on a fine mesh in VASP (37 atoms): 507 s on 32 vCPUs (AMD EPYC).", "HSE06 single point in VASP, 3 runs (16 to 37 atoms): 238 to 559 s each on 32 vCPUs (AMD EPYC, Intel Xeon).", "dielectric-dependent hybrid single point in VASP (37 atoms): 676 s on 32 vCPUs (AMD EPYC).", "PBEsol relaxation in VASP, 4 runs (16 to 20 atoms): 96 to 160 s each on 16 vCPUs (AMD EPYC, Intel Xeon).", "PBEsol forces on displaced atoms in VASP, 3 runs (16 to 20 atoms): 248 to 636 s each on 16 vCPUs (AMD EPYC).", "r²SCAN+rVV10 relaxation in VASP, 2 runs (16 to 20 atoms): 630 to 951 s each on 16 vCPUs (AMD EPYC).", "PBEsol permittivity and Born charges by perturbation theory in VASP, 2 runs (16 to 20 atoms): 528 to 872 s each on 16 vCPUs (AMD EPYC).", "r²SCAN+rVV10 forces on displaced atoms in VASP, 4 runs (16 to 20 atoms): 498 to 1,066 s each on 16 vCPUs (AMD EPYC, Intel Xeon).", "LDA relaxation in VASP, 2 runs (16 to 20 atoms): 141 to 184 s each on 16 vCPUs (AMD EPYC).", "LDA forces on displaced atoms in VASP, 3 runs (16 to 20 atoms): 131 to 623 s each on 16 vCPUs (AMD EPYC).", "PBEsol levels on a fine mesh in VASP, 2 runs (16 to 20 atoms): 107 to 185 s each on 16 vCPUs (AMD EPYC, Intel Xeon)."]}